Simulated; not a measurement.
{"formula": "LaYCo2", "space_group": "Amm2", "property": "orbital make-up of the electronic states", "method": {"name": "r²SCAN, with Löwdin's projections of the states", "program": "our DFT code", "known_error": "In our tests on 61 crystals, our DFT code and VASP agreed within 0.05 eV on a centre and 1 point on a share nine times in ten, but another choice of orbitals often changes a share by 10 to 60% of itself, and typically moves a centre by 0.1 eV, or by 0.3 for an early metal's d and 0.7 for a metal's p."}, "notes": ["Our DFT code projects the states on free atoms' orbitals, made orthogonal by Löwdin's method, and our own script averages over energy, so counts and shares are approximate.", "A shell's centre is the mean energy of the middle 80% of its filled states, over all its element's atoms, and its marks are the means around their 10% and 90% points. Its count includes its share of the bonds, so a formally empty shell has one too.", "Energies are from the Fermi level, and states are counted down to −12 eV, or −17 for La 5d and Y 4d. A shell may have gaps between its marks, so its centre is a mean and needn't be a level. Weight in a distant band can pull a mark far out, and the centre too.", "Densities of states are of both spins, and are converged to about 5%, except beside narrow peaks and in dips. Those at the Fermi level are averaged over about 0.1 eV, so beside a steep edge they take in its tail.", "The rest of the states lies in shells that aren't named, such as most elements' outer s, or in no orbital, as between the atoms. Most metals' empty p shells aren't projected on, so their neighbours' counts and shares take in part of that weight.", "The d shells of La and Y are wide enough to take in part of the neighbours' states, so their weight in the filled states and at the Fermi level can be too high.", "The f shell of La is empty in the free atom, so its count is mixed in from other states, and its weight in the filled states and at the Fermi level depends much on the projection.", "The remaining notes are on the crystal's structure and ground state.", "r²SCAN puts the magnetic metals Cr, Fe and Co too low in energy beside many of their compounds, so one that has been made can seem unstable, most of all where that element is among its competing phases.", "r²SCAN can give a metal moments that are too large, or that the real one lacks, and can choose the wrong order."], "caution": "The crystal's structure or ground state is in some doubt; see the notes after the results.", "structure": {"cell": {"a": 3.932, "b": 4.132, "c": 11.305}, "sites": [["La", "2a", 0, 0, 0], ["Y", "2b", 0.5, 0, 0.2769], ["Co", "2a", 0, 0, 0.7012], ["Co", "2b", 0.5, 0, 0.604]], "relaxed_in": "r²SCAN", "starting_structure": "a calculated one from the Alexandria database"}, "values": {"filled_shells": {"La 5d": {"electrons_per_atom": 2.4, "centre_eV": -1.77, "lower_mark_eV": -3.6, "upper_mark_eV": -0.4}, "La 4f": {"electrons_per_atom": 0.2, "centre_eV": -1.32, "lower_mark_eV": -3.0, "upper_mark_eV": -0.3}, "Y 4d": {"electrons_per_atom": 2.0, "centre_eV": -1.77, "lower_mark_eV": -3.7, "upper_mark_eV": -0.4}, "Co 3d": {"electrons_per_atom": 7.8, "centre_eV": -2.18, "lower_mark_eV": -3.6, "upper_mark_eV": -0.8}}, "states_at_the_fermi_level_per_eV_per_atom": 0.28, "mean_states_per_eV_per_atom_in_ranges_from_the_fermi_level": {"−1.5 to 0 eV": 1.11, "−0.3 to 0 eV": 0.64, "0 to 0.3 eV": 0.64, "0 to 1.5 eV": 1.23}, "shares_at_the_fermi_level_percent": {"Co 3d": 29, "La 5d": 25, "Y 4d": 22, "La 4f": 2, "the rest": 22}, "states_at_the_fermi_level_per_eV_per_atom_of_its_element": {"La 5d": 0.29, "La 4f": 0.024, "Y 4d": 0.25, "Co 3d": 0.16}}, "ground_state": {"method": "r²SCAN", "program": "our DFT code", "energy_above_hull_meV_per_atom": 90, "magnetic_order": "antiferromagnetic"}, "notes_on_the_results": {"notes": ["Within 1.5 eV of the Fermi level the density of states, per eV and atom and averaged over about 0.1 eV, is highest (1.72) at +0.85 eV. Within 1.5 eV of the Fermi level it is lowest (0.28) at the Fermi level.", "The remaining notes are on the crystal's structure and ground state.", "In its magnetic order, a distortion strains the crystal by up to 0.6% and shifts atoms by up to 0.03 Å, which is averaged out in the structure that is given."]}, "run_times": {"this_property": ["Our DFT code, r²SCAN single point with density of states (8 atoms, 315 k-points, 1,836-point k-mesh for the density of states, spin-polarised): 90 s on 16 vCPUs (AMD EPYC)."]}}